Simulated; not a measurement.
{"formula": "ScTi2S4", "space_group": "C2/m", "property": "band gap", "method": {"name": "HSE06, without phonons or spin–orbit coupling", "program": "dft", "known_error": "In our tests on 44 magnetic insulators of 3d metals, HSE06 missed the measured gap, mostly an edge of absorption, by 0.7 eV on average, and was usually too wide."}, "notes": ["Whether the gap is direct is judged in the zone of the magnetic cell, which is twice as large as the crystal's primitive cell and folds its bands.", "HSE06 can hold up moments and open a false gap in a compound that is really a metal, as many with one d electron or a mixed valence are.", "The remaining notes are on the crystal's structure and ground state.", "Without a U, r²SCAN can turn an insulating sulfide or selenide with moments into a metal, as r²SCAN did GaV₄S₈ in our tests, though most such metals had no gap in HSE06 either.", "r²SCAN can give a metal moments that are too large, or that the real one lacks, and can choose the wrong order."], "caution": "Some of these results are doubtful; see the notes after them.", "structure": {"cell": {"a": 13.409, "b": 3.496, "c": 6.08, "beta": 115.44}, "sites": [["Sc", "2a", 0, 0, 0], ["Ti", "4i", 0.2561, 0, 0.2884], ["S", "4i", 0.1227, 0, 0.4594], ["S", "4i", 0.3617, 0, 0.0185]], "relaxed_in": "r²SCAN", "starting_structure": "a calculated one from the Alexandria database"}, "values": {"band_gap_eV": 0.43, "gap_type": "indirect", "least_direct_gap_eV": 0.9, "sizes_of_the_largest_moments_within_atomic_spheres_μB": {"Ti": 0.95}}, "ground_state": {"method": "r²SCAN", "program": "dft", "energy_above_hull_meV_per_atom": 49, "band_gap_eV": 0.0, "magnetic_order": "antiferromagnetic"}, "notes_on_the_results": {"notes": ["HSE06's state is the lower of two that were found with the d or f orbitals filled differently, by 3 meV per atom.", "The remaining notes are on the crystal's structure and ground state.", "In its magnetic order, a distortion strains the crystal by up to 0.3% and shifts atoms by up to 0.03 Å, which is averaged out in the structure that is given."]}, "run_times": {"this_property": ["HSE06 single point with band energies, 4 runs (14 atoms, 64 k-points, spin-polarised): from 2.1 min (bands at 7 k-points) to 3.2 min (bands at 14 k-points) on 16 vCPUs (AMD EPYC), summing to 11 min.", "PBEsol+U single point, 2 runs (14 atoms, 12 k-points, spin-polarised): 12 to 16 s each on 4 vCPUs (AMD EPYC).", "PBEsol+U search for the lowest filling of the orbitals (14 atoms, 12 k-points, spin-polarised, light settings): 1.7 min on 4 vCPUs (AMD EPYC).", "Together these used 3.2 vCPU-hours."]}}